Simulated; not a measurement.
{"formula": "SrAgBiSe3", "space_group": "P2_1/m", "property": "lattice thermal conductivity", "of": {"temperature_K": 600}, "method": {"name": "the phonons' Boltzmann equation with three-phonon, four-phonon and isotope scattering, and wave-like tunnelling between branches, on forces from r²SCAN+rVV10", "program": "The DFT code, phono3py 4.13 and FourPhonon 1.3, with our own scripts for the force constants", "known_error": "In our tests near 300 K, some in PBEsol, crystals that were too anharmonic for this method or had imaginary modes came out at 0.3 to 4 times the measured value."}, "notes": ["The crystal is taken as perfectly ordered, and any mixing of its elements on one kind of site, as in a solid solution, would usually lower the conductivity, and greatly if their masses differ widely.", "An element's sites are numbered in the order in which the structure lists them.", "Wavevectors q are in the reciprocal axes of the conventional cell.", "The vibrations are calculated without spin–orbit coupling, which can shift them with such heavy atoms.", "The remaining notes are on the crystal's structure and ground state.", "r²SCAN+rVV10 puts Cu's and Ag's filled d levels too high, so such a compound's gap is typically 0.6 to 1.1 eV too narrow, and can close.", "With spin–orbit coupling a gap in r²SCAN+rVV10 is usually too narrow, so it needn't be nearer the real one than the gap without."], "caution": "Some of these results are doubtful; see the notes after them.", "values": {"conductivity_W_per_m_K": null}, "structure": {"cell": {"a": 8.529, "b": 4.209, "c": 9.273, "beta": 103.56}, "sites": [["Ag", "2e", 0.0853, 0.25, 0.0844], ["Sr", "2e", 0.1922, 0.25, 0.746], ["Bi", "2e", 0.6749, 0.25, 0.6599], ["Se", "2e", 0.0954, 0.25, 0.3795], ["Se", "2e", 0.5682, 0.25, 0.34], ["Se", "2e", 0.7475, 0.25, 0.9915]], "relaxed_in": "r²SCAN+rVV10", "starting_structure": "a calculated one from the Alexandria database"}, "ground_state": {"method": "r²SCAN+rVV10", "program": "dft", "energy_above_hull_meV_per_atom": 31, "magnetic_order": "none"}, "notes_on_the_results": {"notes": ["The conductivity isn't settled, since in displacements as large as thermal motion's at 600 K the cubic forces are 32.8% of the harmonic ones, and we trust force constants of the lattice at rest only up to 30%. The fitted force constants give no imaginary phonon.", "Its phonons' widths are on average 14.7% of their frequencies, where we trust this perturbation theory only up to 8%. The solution itself came to 0.53 W/(m K), as a mean over directions. That and the figures below may be far off, and count as no values. In our tests, crystals that were too anharmonic mostly came out at 0.4 to 0.9 times their measured conductivities, but CuI at 4 times. The force constants were fitted to the forces in 118 randomly displaced supercells, with Born charges found by perturbation theory with r²SCAN.", "By direction, the solution came to 0.45 W/(m K) along a, 0.67 along b and 0.48 along c.", "The heat capacity is 1.53 MJ/(m³ K). In displacements as large as classical thermal motion's, the cubic forces are 33% of the harmonic ones. The strongest bonds set that figure, which says little of a loosely held atom. Over all the modes, most of which carry little heat, the phonons' widths are on average 14.7% of their frequencies. Four-phonon collisions make 18% of the scattering of those that carry the heat.", "Half of the heat is carried by phonons below 24 cm⁻¹, and nine tenths below 100, in a spectrum that reaches 183. Half is carried by free paths of over 10 nm, in modes that hold 0.43% of the heat capacity. Half is carried by phonons that are faster than 1.6 km/s, and half by those that live longer than 5.7 ps. These medians follow whichever modes still carry the heat, so more scattering can raise them.", "By frequency, in steps of 20 cm⁻¹ from zero, the shares of the heat are 40, 32, 10, 4, 3, 5 and 3%, with 2% above 140. By branch, counted from the lowest at each wavevector, the first 6 carry 26, 23, 22, 3, 3 and 3%, and the other 30 together 21%.", "These are the 8 modes with the largest shares of the heat on this mesh of 735 wavevectors, each with its number of equivalent wavevectors, its frequency, speed and lifetime, and their joint share: branch 3 at q = (0, 1/15, 0), ×2, 20 cm⁻¹, 3.6 km/s, 15 ps, 4.1%; branch 1 at q = (1/7, 0, 0), ×2, 10 cm⁻¹, 1.7 km/s, 53 ps, 3.6%; branch 1 at q = (0, 0, 1/7), ×2, 8 cm⁻¹, 1.6 km/s, 68 ps, 3.5%; branch 3 at q = (1/7, 0, −1/7), ×2, 22 cm⁻¹, 3.1 km/s, 16 ps, 3.4%; branch 3 at q = (0, 0, 1/7), ×2, 18 cm⁻¹, 3.4 km/s, 12 ps, 2.8%; branch 3 at q = (0, 1/15, 1/7), ×4, 25 cm⁻¹, 3.2 km/s, 7.3 ps, 2.7%; branch 2 at q = (1/7, 1/15, 0), ×4, 14 cm⁻¹, 1.7 km/s, 24 ps, 2.7%; branch 3 at q = (1/7, 0, 0), ×2, 15 cm⁻¹, 2.4 km/s, 18 ps, 2.3%. The modes nearest Γ also stand for the longer waves that the mesh misses, so their shares, and those of the lowest frequencies, depend on the mesh. The four-phonon rates are sampled at random, so the lifetime and share of a mode that is scattered mostly that way can be far off.", "It would be 13% higher without four-phonon scattering, the same with one isotope of each element, and the same by relaxation times. Tunnelling between modes gives 44% of it, or 0.24 W/(m K), which is left out of the shares of the heat above. Our own correction for the longest sound waves, which phono3py's mesh samples poorly, gives 9% of the conductivity. In grains of 100 nm, whose walls scatter every phonon, it is 0.48 W/(m K), or 91% as much. That includes 0.24 W/(m K) of tunnelling, which was calculated again with the walls' scattering added to the modes' widths. Of the heat in those grains, tunnelling aside, half is carried below 26 cm⁻¹ and nine tenths below 107, and the lowest three branches carry 64%. With tunnelling, the conductivity within such a grain is 0.40 W/(m K) along a, 0.62 along b and 0.42 along c. Tunnelling isn't calculated again for the mean values without four-phonon scattering and with one isotope of each element, but is held at 0.24 W/(m K).", "By the fitted force constants, the lowest optical mode at Γ is 34 cm⁻¹, moving the atoms mostly along a, with 48% of its kinetic energy on Ag, 32% on Se (21% on Se3) and 10% on Bi; and the lowest mode of the waves that double the cell, at q = (1/2, 0, 1/2), is 16 cm⁻¹, with 41% of its kinetic energy on Ag, 33% on Se (23% on Se3) and 24% on Bi. Under 40 cm⁻¹ the fit can be off by tens of cm⁻¹, and can hide a weak instability. A mode can be low because its atoms are heavy, so these shares needn't show which atom is held most loosely.", "At 600 K its phonons are strongly damped. Heat then also shifts their frequencies, which is left out, and can change the value by a third or more.", "A separate calculation of its harmonic spectrum, by frozen waves, found no imaginary mode at its own wavevectors."]}, "run_times": {"this_property": ["Drawing of randomly displaced supercells: 2 s on 4 vCPUs (Intel Xeon).", "r²SCAN+rVV10 single point, 122 runs: from 9 s (48 atoms, 4 k-points) to 59 s (60 atoms, 18 k-points) on 16 vCPUs (AMD EPYC), summing to 41 min.", "r²SCAN DFPT permittivity and Born charges with their ground state (12 atoms, 72 k-points, further k-points of its own for the field's response): 68 s on 16 vCPUs (AMD EPYC).", "phono3py and FourPhonon, phonon Boltzmann transport with three-phonon scattering and randomly sampled four-phonon processes, after a fit of force constants to given forces (12 atoms, 735 three-phonon q-points): 5.2 min on 16 vCPUs (Intel Xeon).", "Together these used 13 vCPU-hours."]}}